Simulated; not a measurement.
{"formula": "Y5As4Se", "space_group": "Immm", "property": "optical response and colour of a metal", "method": {"name": "r²SCAN", "program": "dft", "known_error": "In our tests on 21 metals, its reflectance near 633 nm missed the measured one by 4 percentage points in the median, but by 19 to 28 in copper, TiN and AuAl₂, and in an earlier test by 38 in VN."}, "notes": ["The spectrum is that of independent particles, without local fields or spin–orbit coupling. The free electrons' damping isn't calculated, but taken as 0.1 eV. The transitions between bands are smeared by 0.1 eV, and their lifetimes, which would smooth peaks and dips, are left out.", "A reflectance is a flat surface's at normal incidence, and the colour is that of its mirror reflection in daylight. They and ε are means over polarisations. The film is free-standing and has that mean ε, and the sunlight is AM1.5G. The sphere is far smaller than the wavelength, and a value for a range is a mean over photon energy.", "The lowest plasmon is taken as the first energy at which ε₁ rises through zero with an ε₂ under 2, or under 5 if that zero is sharp. The strongest peak of energy loss can lie far higher."], "values": {"unscreened_plasma_energy_of_free_electrons_eV": 3.38, "least_unscreened_plasma_energy_over_polarisations_eV": 3.07, "polarisation_of_plasmon_and_onset": "along b", "lowest_plasmon_eV": 1.09, "interband_onset_eV": 1.54, "width_of_clear_window_above_plasmon_eV": 0.45, "reflectance_percent": {"450 nm": 35, "550 nm": 33, "633 nm": 31, "650 nm": 31}, "permittivity_at_633_nm": {"ε1": 9.6, "ε2": 5.8}, "interband_ε2": {"0.5 eV": 5.1, "0.75 eV": 1.1, "1 eV": 0.51, "1.25 eV": 0.36, "1.5 eV": 0.83, "2 eV": 5.8, "3 eV": 9.2, "5 eV": 9.2}, "colour_CIELAB": {"L*": 64, "a*": -2, "b*": -2, "C*": 3}, "sunlight_absorbed_by_an_opaque_piece_percent": 64, "daylight_through_a_10_nm_film_percent": 46, "width_of_hyperbolic_range_eV": 0.0, "absorption_of_a_small_sphere_in_water_um2_per_um3": {"400 to 700 nm": 9.7, "700 to 1350 nm": 9.5}, "mean_interband_ε2_from_800_to_2500_nm": 1.1}, "structure": {"cell": {"a": 4.111, "b": 5.802, "c": 20.568}, "sites": [["Y", "2a", 0, 0, 0], ["Y", "4i", 0, 0, 0.1997], ["Y", "4i", 0, 0, 0.3952], ["As", "4j", 0.5, 0, 0.0988], ["As", "4j", 0.5, 0, 0.2998], ["Se", "2d", 0.5, 0, 0.5]], "relaxed_in": "r²SCAN", "starting_structure": "a calculated one from the Alexandria database"}, "ground_state": {"method": "r²SCAN", "program": "dft", "energy_above_hull_meV_per_atom": 3, "magnetic_order": "none"}, "notes_on_the_results": {"notes": ["The free electrons' plasma energy is 3.38 eV (3.4 along a, 3.7 along b and 3.1 along c). The plasmon is given for light polarised along b, where the crystal conducts best. With the transitions between bands, the lowest plasmon lies at 1.09 eV, where that polarisation's ε₁ rises through zero and ε₂, with the free electrons' part, is 1.3. By axis, the lowest plasmons are: 1.08 eV along a, 1.09 eV along b and 1.10 eV along c.", "Up to 8 eV, the mean ε₂ of the transitions between bands has a local peak of 9.5 at 4.7 eV. For light polarised along b, the ε₂ of the transitions between bands first reaches 1 at 1.54 eV. It stays under 1 from the plasmon up to 1.54 eV, which is a clear window of 0.45 eV.", "Between 0.5 and 5 eV, a small sphere of it in water absorbs with its most prominent peak at 0.97 eV, where its cross-section for each volume is 56 μm² per μm³ and ε is −3.2 + 1.7i for the polarisation that absorbs most. The sphere's plasmon needs ε₁ near −3.5 and a small ε₂.", "From 6.17 eV to 6.53 eV, ε₁ is negative for one polarisation and positive for another, and that is the widest of several such stretches. But to count as hyperbolic it has to be larger in size than ε₂ in both, and no such range is 0.05 eV wide. Within that stretch it comes nearest at 6.40 eV, where ε is −0.95 + 7.8i along a, 0.71 + 7.4i along b and −0.31 + 7.7i along c."]}, "run_times": {"this_property": ["r²SCAN single point with independent-particle optics (10 atoms, 288 k-points, 94 empty bands, k·p interpolation between the k-points): 53 min on 4 vCPUs (AMD EPYC)."]}}